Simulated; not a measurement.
{"formula": "CaPdAl4", "space_group": "Cmcm", "property": "orbital make-up of the electronic states", "method": {"name": "r²SCAN, with Löwdin's projections of the states", "program": "our DFT code", "known_error": "In our tests on 61 crystals, our DFT code and VASP agreed within 0.05 eV on a centre and 1 point on a share nine times in ten, but another choice of orbitals often changes a share by 10 to 60% of itself, and typically moves a centre by 0.1 eV, or by 0.3 for an early metal's d and 0.7 for a metal's p."}, "notes": ["Our DFT code projects the states on free atoms' orbitals, made orthogonal by Löwdin's method, and our own script averages over energy, so counts and shares are approximate.", "A shell's centre is the mean energy of the middle 80% of its filled states, over all its element's atoms, and its marks are the means around their 10% and 90% points. Its count includes its share of the bonds, so a formally empty shell has one too.", "Energies are from the Fermi level, and states are counted down to −12 eV, or −17 for Al 3p. A shell may have gaps between its marks, so its centre is a mean and needn't be a level. Weight in a distant band can pull a mark far out, and the centre too.", "Densities of states are of both spins, and are converged to about 5%, except beside narrow peaks and in dips. Those at the Fermi level are averaged over about 0.1 eV, so beside a steep edge they take in its tail.", "The rest of the states lies in shells that aren't named, such as most elements' outer s, or in no orbital, as between the atoms. Most metals' empty p shells aren't projected on, so their neighbours' counts and shares take in part of that weight.", "The empty d shell of Ca is projected on for the shares, and not for the counts.", "The d shell of Ca is wide enough to take in part of the neighbours' states, so its weight at the Fermi level can be too high."], "structure": {"cell": {"a": 4.181, "b": 15.718, "c": 6.814}, "sites": [["Ca", "4c", 0, 0.3788, 0.25], ["Pd", "4c", 0, 0.7262, 0.25], ["Al", "4a", 0, 0, 0], ["Al", "4c", 0, 0.5711, 0.25], ["Al", "8f", 0, 0.183, 0.0541]], "relaxed_in": "r²SCAN", "starting_structure": "a calculated one from the Alexandria database"}, "values": {"filled_shells": {"Pd 4d": {"electrons_per_atom": 9.3, "centre_eV": -4.37, "lower_mark_eV": -5.6, "upper_mark_eV": -2.8}, "Al 3p": {"electrons_per_atom": 2.3, "centre_eV": -3.08, "lower_mark_eV": -7.0, "upper_mark_eV": -0.6}}, "states_at_the_fermi_level_per_eV_per_atom": 0.3, "mean_states_per_eV_per_atom_in_ranges_from_the_fermi_level": {"−1.5 to 0 eV": 0.43, "−0.3 to 0 eV": 0.33, "0 to 0.3 eV": 0.27, "0 to 1.5 eV": 0.28}, "shares_at_the_fermi_level_percent": {"Al 3p": 60, "Ca 3d": 16, "Pd 4d": 7, "the rest": 16}, "states_at_the_fermi_level_per_eV_per_atom_of_its_element": {"Ca 3d": 0.29, "Pd 4d": 0.12, "Al 3p": 0.27}}, "ground_state": {"method": "r²SCAN", "program": "our DFT code", "energy_above_hull_meV_per_atom": 64, "magnetic_order": "none"}, "notes_on_the_results": {"notes": ["Within 1.5 eV of the Fermi level the density of states, per eV and atom and averaged over about 0.1 eV, is highest (0.52) at −0.80 eV. Within 1.5 eV of the Fermi level it is lowest (0.23) at +0.70 eV."]}, "run_times": {"this_property": ["Our DFT code, r²SCAN single point with density of states, 2 runs (12 atoms, 405 k-points, 2,560-point k-mesh for the density of states): 31 to 34 s each on 16 vCPUs (AMD EPYC).", "Of these, the runs added for the analysis of the shells (methods run: r²SCAN) used 8.3 vCPU-minutes.", "Of these, the runs added for the analysis of the Fermi level (methods run: r²SCAN) used 9.1 vCPU-minutes.", "A calculation may also rest on runs that weren't added for it."]}}